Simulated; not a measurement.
{"formula": "GaN", "space_group": "P6_3mc", "property": "band gap under pressure", "method": {"name": "r²SCAN, from cells of slightly less and more volume with the shape and atoms relaxed, at 0 K", "program": "dft", "known_error": "In our tests of r²SCAN on nine mostly stiff crystals without moments, the gap's dE/d ln V was on average 1.0 eV from the measured one and its dE/dP 7 meV per GPa, though a soft crystal's error per GPa can be many times that."}, "notes": ["The remaining notes are on the crystal's structure and ground state.", "The gap in r²SCAN is typically 20 to 30% too narrow, by our tests."], "values": {"gap_slope_with_pressure_meV_per_GPa": 35.3, "gap_slope_with_log_volume_eV": -6.95, "least_direct_gap_slope_with_log_volume_eV": -6.95, "hydrostatic_bulk_modulus_GPa": 197}, "measured": ["The measured bulk modulus is 210 GPa, from the elastic constants (quoted by Toher et al., arXiv:1611.05714, 2016).", "Crystals usually soften as they warm, so a modulus that is measured at room temperature tends to lie below the true one at 0 K.", "Measured: bulk modulus 187 GPa (wurtzite, bulk material, high-pressure X-ray diffraction).", "Measured: bulk modulus 204 GPa (300 K).", "Measured: bulk modulus 188 GPa (hexagonal).", "Measured: pressure slope of the gap 42 meV/GPa.", "Measured: pressure slope of the gap 44 meV/GPa (wurtzite)."], "structure": {"cell": {"a": 3.183, "c": 5.183}, "sites": [["Ga", "2b", "1/3", "2/3", 0], ["N", "2b", "1/3", "2/3", 0.3769]], "relaxed_in": "r²SCAN", "starting_structure": "a calculated one from the Materials Project"}, "ground_state": {"method": "r²SCAN", "program": "dft", "energy_above_hull_meV_per_atom": 0, "band_gap_eV": 2.35, "magnetic_order": "none"}, "notes_on_the_results": {"notes": ["With 2% less and more volume (steps of 0.02 in ln V), and the shape and atoms relaxed, the pressure changes by +4.11 and −3.77 GPa, which is a bulk modulus of 197 GPa. Each 1% of volume changes a by 0.34% and c by 0.33%.", "The r²SCAN gap changes by +139 meV when squeezed and by −139 meV when stretched, so dE/d ln V is −6.95 eV and dE/dP is 35.3 meV per GPa.", "The gap stays direct, so the least direct gap has nearly the same slope."]}, "run_times": {"this_property": ["r²SCAN relaxation in a fixed cell, 5 runs (4 atoms, 1,008 k-points): from 3 s (1 step) to 12 s (3 steps) on 4 vCPUs, summing to 40 s.", "r²SCAN single point with band energies, 3 runs (4 atoms, 245 k-points, bands at 60 k-points): 2 to 3 s each on 4 vCPUs (AMD EPYC), summing to 8 s.", "Together these used 3.2 vCPU-minutes."]}}